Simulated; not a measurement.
{"formula": "CoC4N6", "space_group": "Pnnm", "property": "infrared spectrum", "method": {"name": "r²SCAN, from the harmonic vibrations at Γ and the Born charges, with those charges from Berry phases, and with the electronic permittivity in HSE06", "program": "dft", "known_error": "In our tests of r²SCAN on 200 measured infrared and Raman lines of 41 crystals, half of the frequencies were within 1.6% and nine in ten within 7%, soft ones worst, but no intensity was compared with a measurement; none of those tests was on a magnet."}, "notes": ["In our tests HSE06's electronic permittivity was 5% below the measured one in MnO, and 7 to 25% below PBEsol+U's in four oxides.", "By symmetry, the optical modes are 8Ag + 8B1g + 7B2g + 7B3g, seen in Raman spectra alone; 7B1u + 9B2u + 9B3u, seen in infrared spectra alone; and 8Au, seen in neither.", "Only a few kinds of bond are examined in naming a mode's motion, so it may also stretch others.", "The lines are at their harmonic, transverse frequencies. Stability away from Γ wasn't calculated. Intensities are areas, averaged over directions and for a mole of the formula as it's written. A relative one has the largest as 100, and is null where symmetry forbids the line. Brackets give the direction of the field that is absorbed. Only the main shares of the kinetic energy are given.", "The remaining notes are on the crystal's structure and ground state.", "r²SCAN can choose the wrong magnetic order, or give one to a crystal that really has none."], "caution": "The crystal's structure or ground state is in some doubt; see the notes after the results.", "structure": {"cell": {"a": 6.029, "b": 7.057, "c": 7.38}, "sites": [["Co", "2a", 0, 0, 0], ["C", "8h", 0.2516, 0.3392, 0.1529], ["N", "4g", 0.1837, 0.2664, 0], ["N", "8h", 0.1964, 0.8945, 0.205]], "relaxed_in": "r²SCAN", "starting_structure": "a measured one from the Crystallography Open Database"}, "values": {"infrared_active_lines": 25, "strongest_line_cm-1": 2257, "its_intensity_km_per_mol": 4587, "total_intensity_km_per_mol": 6608, "highest_polar_longitudinal_frequency_cm-1": 2340, "lines": [{"frequency_cm-1": 54, "symmetry": "Ag", "relative_intensity": null, "raman_active": true, "kinetic_energy": "N 62%, C 38%", "motion": "shifts C₂N₃ groups"}, {"frequency_cm-1": 57, "symmetry": "B3g", "relative_intensity": null, "raman_active": true, "kinetic_energy": "N 74%, C 26%"}, {"frequency_cm-1": 71, "symmetry": "B2g", "relative_intensity": null, "raman_active": true, "kinetic_energy": "N 74%, C 26%"}, {"frequency_cm-1": 111, "symmetry": "B2u (∥ b)", "relative_intensity": 0, "raman_active": false, "kinetic_energy": "N 49%, Co 29%, C 21%", "motion": "shifts C₂N₃ groups"}, {"frequency_cm-1": 129, "symmetry": "B1g", "relative_intensity": null, "raman_active": true, "kinetic_energy": "N 85%, C 15%", "motion": "turns C₂N₃ groups"}, {"frequency_cm-1": 130, "symmetry": "Au", "relative_intensity": null, "raman_active": false, "kinetic_energy": "N 45%, Co 28%, C 27%", "motion": "shifts C₂N₃ groups"}, {"frequency_cm-1": 137, "symmetry": "B3u (∥ a)", "relative_intensity": 0, "raman_active": false, "kinetic_energy": "N 50%, Co 30%, C 20%"}, {"frequency_cm-1": 143, "symmetry": "B2u (∥ b)", "relative_intensity": 0, "raman_active": false, "kinetic_energy": "N 57%, Co 32%"}, {"frequency_cm-1": 148, "symmetry": "B2g", "relative_intensity": null, "raman_active": true, "kinetic_energy": "N 80%, C 20%", "motion": "turns C₂N₃ groups"}, {"frequency_cm-1": 148, "symmetry": "Au", "relative_intensity": null, "raman_active": false, "kinetic_energy": "N 80%, C 19%", "motion": "turns C₂N₃ groups"}, {"frequency_cm-1": 157, "symmetry": "B1u (∥ c)", "relative_intensity": 0, "raman_active": false, "kinetic_energy": "N 79%, C 20%", "motion": "turns C₂N₃ groups"}, {"frequency_cm-1": 157, "symmetry": "B3g", "relative_intensity": null, "raman_active": true, "kinetic_energy": "N 82%, C 18%", "motion": "turns C₂N₃ groups"}, {"frequency_cm-1": 158, "symmetry": "B1g", "relative_intensity": null, "raman_active": true, "kinetic_energy": "N 69%, C 31%", "motion": "shifts C₂N₃ groups"}, {"frequency_cm-1": 164, "symmetry": "B3u (∥ a)", "relative_intensity": 0, "raman_active": false, "kinetic_energy": "Co 55%, N 38%"}, {"frequency_cm-1": 196, "symmetry": "B3u (∥ a)", "relative_intensity": 2, "raman_active": false, "kinetic_energy": "N 65%, Co 32%"}, {"frequency_cm-1": 206, "symmetry": "Ag", "relative_intensity": null, "raman_active": true, "kinetic_energy": "N 58%, C 42%", "motion": "shifts C₂N₃ groups"}, {"frequency_cm-1": 216, "symmetry": "B2u (∥ b)", "relative_intensity": 2, "raman_active": false, "kinetic_energy": "Co 53%, N 43%"}, {"frequency_cm-1": 219, "symmetry": "B3g", "relative_intensity": null, "raman_active": true, "kinetic_energy": "N 70%, C 30%"}, {"frequency_cm-1": 223, "symmetry": "B2g", "relative_intensity": null, "raman_active": true, "kinetic_energy": "N 74%, C 26%", "motion": "turns C₂N₃ groups"}, {"frequency_cm-1": 229, "symmetry": "Ag", "relative_intensity": null, "raman_active": true, "kinetic_energy": "N 96%", "motion": "turns C₂N₃ groups"}, {"frequency_cm-1": 241, "symmetry": "B2u (∥ b)", "relative_intensity": 1, "raman_active": false, "kinetic_energy": "Co 53%, N 40%"}, {"frequency_cm-1": 241, "symmetry": "B1u (∥ c)", "relative_intensity": 1, "raman_active": false, "kinetic_energy": "N 51%, Co 29%, C 20%", "motion": "turns C₂N₃ groups"}, {"frequency_cm-1": 250, "symmetry": "B3u (∥ a)", "relative_intensity": 0, "raman_active": false, "kinetic_energy": "N 42%, Co 33%, C 25%"}, {"frequency_cm-1": 255, "symmetry": "Au", "relative_intensity": null, "raman_active": false, "kinetic_energy": "Co 53%, N 39%"}, {"frequency_cm-1": 271, "symmetry": "B1g", "relative_intensity": null, "raman_active": true, "kinetic_energy": "N 69%, C 31%", "motion": "shifts C₂N₃ groups"}, {"frequency_cm-1": 278, "symmetry": "B3u (∥ a)", "relative_intensity": 0, "raman_active": false, "kinetic_energy": "N 71%, Co 19%", "motion": "bends C₂N₃ groups"}, {"frequency_cm-1": 280, "symmetry": "Ag", "relative_intensity": null, "raman_active": true, "kinetic_energy": "N 96%", "motion": "bends C₂N₃ groups"}, {"frequency_cm-1": 292, "symmetry": "B2u (∥ b)", "relative_intensity": 0, "raman_active": false, "kinetic_energy": "N 78%, C 21%", "motion": "bends C₂N₃ groups"}, {"frequency_cm-1": 302, "symmetry": "B1g", "relative_intensity": null, "raman_active": true, "kinetic_energy": "N 82%, C 18%", "motion": "bends C₂N₃ groups"}, {"frequency_cm-1": 317, "symmetry": "B1u (∥ c)", "relative_intensity": 2, "raman_active": false, "kinetic_energy": "N 47%, Co 39%", "motion": "stretches Co–N"}, {"frequency_cm-1": 319, "symmetry": "Au", "relative_intensity": null, "raman_active": false, "kinetic_energy": "N 60%, C 22%, Co 19%", "motion": "stretches Co–N"}, {"frequency_cm-1": 495, "symmetry": "B2g", "relative_intensity": null, "raman_active": true, "kinetic_energy": "C 81%, N 19%", "motion": "bends C₂N₃ groups"}, {"frequency_cm-1": 498, "symmetry": "B3g", "relative_intensity": null, "raman_active": true, "kinetic_energy": "C 80%, N 20%", "motion": "bends C₂N₃ groups"}, {"frequency_cm-1": 504, "symmetry": "Au", "relative_intensity": null, "raman_active": false, "kinetic_energy": "C 77%, N 23%", "motion": "bends C₂N₃ groups"}, {"frequency_cm-1": 508, "symmetry": "B1u (∥ c)", "relative_intensity": 1, "raman_active": false, "kinetic_energy": "C 76%, N 23%", "motion": "bends C₂N₃ groups"}, {"frequency_cm-1": 516, "symmetry": "B3g", "relative_intensity": null, "raman_active": true, "kinetic_energy": "C 80%, N 20%", "motion": "bends C₂N₃ groups"}, {"frequency_cm-1": 517, "symmetry": "Au", "relative_intensity": null, "raman_active": false, "kinetic_energy": "C 80%, N 20%", "motion": "bends C₂N₃ groups"}, {"frequency_cm-1": 520, "symmetry": "B2g", "relative_intensity": null, "raman_active": true, "kinetic_energy": "C 80%, N 20%", "motion": "bends C₂N₃ groups"}, {"frequency_cm-1": 528, "symmetry": "B1u (∥ c)", "relative_intensity": 0, "raman_active": false, "kinetic_energy": "C 79%, N 21%", "motion": "bends C₂N₃ groups"}, {"frequency_cm-1": 528, "symmetry": "B2u (∥ b)", "relative_intensity": 1, "raman_active": false, "kinetic_energy": "C 59%, N 41%", "motion": "bends C₂N₃ groups"}, {"frequency_cm-1": 529, "symmetry": "Ag", "relative_intensity": null, "raman_active": true, "kinetic_energy": "C 60%, N 40%", "motion": "bends C₂N₃ groups"}, {"frequency_cm-1": 529, "symmetry": "B3u (∥ a)", "relative_intensity": 1, "raman_active": false, "kinetic_energy": "C 58%, N 42%", "motion": "bends C₂N₃ groups"}, {"frequency_cm-1": 538, "symmetry": "B1g", "relative_intensity": null, "raman_active": true, "kinetic_energy": "C 58%, N 42%", "motion": "bends C₂N₃ groups"}, {"frequency_cm-1": 684, "symmetry": "B2u (∥ b)", "relative_intensity": 0, "raman_active": false, "kinetic_energy": "C 70%, N 30%", "motion": "bends C₂N₃ groups"}, {"frequency_cm-1": 686, "symmetry": "B3u (∥ a)", "relative_intensity": 0, "raman_active": false, "kinetic_energy": "C 69%, N 30%", "motion": "bends C₂N₃ groups"}, {"frequency_cm-1": 689, "symmetry": "Ag", "relative_intensity": null, "raman_active": true, "kinetic_energy": "C 70%, N 30%", "motion": "bends C₂N₃ groups"}, {"frequency_cm-1": 693, "symmetry": "B1g", "relative_intensity": null, "raman_active": true, "kinetic_energy": "C 67%, N 33%", "motion": "bends C₂N₃ groups"}, {"frequency_cm-1": 986, "symmetry": "B3u (∥ a)", "relative_intensity": 1, "raman_active": false, "kinetic_energy": "N 84%, C 16%", "motion": "stretches C–N symmetrically"}, {"frequency_cm-1": 988, "symmetry": "B1g", "relative_intensity": null, "raman_active": true, "kinetic_energy": "N 85%, C 15%", "motion": "stretches C–N symmetrically"}, {"frequency_cm-1": 990, "symmetry": "B2u (∥ b)", "relative_intensity": 2, "raman_active": false, "kinetic_energy": "N 84%, C 16%", "motion": "stretches C–N symmetrically"}, {"frequency_cm-1": 994, "symmetry": "Ag", "relative_intensity": null, "raman_active": true, "kinetic_energy": "N 84%, C 16%", "motion": "stretches C–N symmetrically"}, {"frequency_cm-1": 1356, "symmetry": "B2g", "relative_intensity": null, "raman_active": true, "kinetic_energy": "N 97%", "motion": "stretches C–N antisymmetrically"}, {"frequency_cm-1": 1360, "symmetry": "B3g", "relative_intensity": null, "raman_active": true, "kinetic_energy": "N 97%", "motion": "stretches C–N antisymmetrically"}, {"frequency_cm-1": 1363, "symmetry": "B1u (∥ c)", "relative_intensity": 12, "raman_active": false, "kinetic_energy": "N 97%", "motion": "stretches C–N antisymmetrically"}, {"frequency_cm-1": 1365, "symmetry": "Au", "relative_intensity": null, "raman_active": false, "kinetic_energy": "N 98%", "motion": "stretches C–N antisymmetrically"}, {"frequency_cm-1": 2242, "symmetry": "B2g", "relative_intensity": null, "raman_active": true, "kinetic_energy": "C 64%, N 36%", "motion": "stretches C–N"}, {"frequency_cm-1": 2242, "symmetry": "B3g", "relative_intensity": null, "raman_active": true, "kinetic_energy": "C 64%, N 36%", "motion": "stretches C–N"}, {"frequency_cm-1": 2257, "symmetry": "B1u (∥ c)", "relative_intensity": 100, "raman_active": false, "kinetic_energy": "C 64%, N 36%", "motion": "stretches C–N"}, {"frequency_cm-1": 2291, "symmetry": "Au", "relative_intensity": null, "raman_active": false, "kinetic_energy": "C 64%, N 36%", "motion": "stretches C–N"}, {"frequency_cm-1": 2312, "symmetry": "B3u (∥ a)", "relative_intensity": 6, "raman_active": false, "kinetic_energy": "C 65%, N 35%", "motion": "stretches C–N"}, {"frequency_cm-1": 2312, "symmetry": "Ag", "relative_intensity": null, "raman_active": true, "kinetic_energy": "C 65%, N 35%", "motion": "stretches C–N"}, {"frequency_cm-1": 2317, "symmetry": "B2u (∥ b)", "relative_intensity": 9, "raman_active": false, "kinetic_energy": "C 65%, N 35%", "motion": "stretches C–N"}, {"frequency_cm-1": 2332, "symmetry": "B1g", "relative_intensity": null, "raman_active": true, "kinetic_energy": "C 65%, N 35%", "motion": "stretches C–N"}]}, "ground_state": {"method": "r²SCAN", "program": "dft", "energy_above_hull_meV_per_atom": 333, "magnetic_order": "ferromagnetic"}, "notes_on_the_results": {"notes": ["The Born charges, as means over directions and each element's atoms, are 2.29 for Co, 1.21 for C and −1.19 for N. A line's dipole needn't follow from the mean Born charges, since their principal values run from 1.66 to 2.72 for Co, from 0.11 to 3.21 for C and from −3.23 to −0.26 for N.", "The remaining notes are on the crystal's structure and ground state.", "Without a U, the gap in r²SCAN of a compound with moments on an open d shell can be several times too narrow."]}, "run_times": {"this_property": ["r²SCAN finite-difference Γ-point phonons with their ground state (22 atoms, 72 k-points, spin-polarised): 5.1 min on 16 vCPUs (AMD EPYC).", "r²SCAN single point with Berry-phase polarisation, 19 runs (22 atoms, 180 k-points, spin-polarised): 15 to 69 s each on 16 vCPUs, summing to 15 min.", "HSE06 single point (22 atoms, 36 k-points, spin-polarised): 68 s on 16 vCPUs (AMD EPYC).", "HSE06 DFPT permittivity and Born charges with their ground state (22 atoms, 36 k-points, further k-points of its own for the field's response, spin-polarised): 5.0 min on 32 vCPUs (Intel Xeon).", "Together these used 8.4 vCPU-hours."]}}